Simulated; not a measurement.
{"formula": "In4Se3", "space_group": "Pnnm", "property": "point defect", "of": {"defect": "As on Se's site", "site": ["Se", "4g", 0.3484, 0.0957, 0]}, "method": {"name": "r²SCAN+rVV10 supercell at one k-point, searched from several starting structures in PBEsol, corrected for its size, and set against HSE06's band edges", "program": "VASP 6.6.1, with our DFT code for the band edges and the permittivity, and pydefect 0.10.1 for the correction", "known_error": "Twenty-four acceptors' levels were 0.26 eV from measured ones on average, and mostly too deep; formation energies were 0.5 eV off for Schottky and Frenkel pairs, nearly all in halides, and a like calculation of neutral oxygen vacancies was 0.8 eV off."}, "notes": ["Only the nearest neighbours are listed, so longer bonds may be left out."], "caution": "Some of these results are doubtful; see the notes after them.", "structure": {"cell": {"a": 12.369, "b": 15.302, "c": 4.099}, "sites": [["In", "4g", 0.0251, 0.1865, 0], ["In", "4g", 0.1048, 0.4253, 0], ["In", "4g", 0.1434, 0.0327, 0], ["In", "4g", 0.1607, 0.7099, 0], ["Se", "4g", 0.3432, 0.4241, 0], ["Se", "4g", 0.3484, 0.0957, 0], ["Se", "4g", 0.3609, 0.7704, 0]], "relaxed_in": "r²SCAN+rVV10", "starting_structure": "a calculated one from the Materials Project"}, "values": {"host_band_gap_eV": 0.6, "stable_charges": [0, -1], "transition_levels": [{"charges": "0/-1", "above_valence_band_eV": 0.01, "below_conduction_band_eV": 0.59, "kind": "shallow acceptor"}], "formation_energy_with_fermi_level_at_valence_band_top_eV": {"0": 0.83, "-1": 0.84}, "formation_energy_with_fermi_level_in_mid_gap_eV": 0.54, "growth_for_these_energies": {"favours_the_defect": "most", "chemical_potentials_from_elements_at_0_K_eV": {"As": -0.72, "Se": -1.31}, "in_equilibrium_with": ["the phases into which the crystal would decompose, in its place", "solid InSe from the Materials Project", "solid InAs from the Materials Project"]}}, "ground_state": {"method": "r²SCAN+rVV10", "program": "our DFT code", "energy_above_hull_meV_per_atom": 9, "magnetic_order": "none"}, "notes_on_the_results": {"notes": ["Charges from +1 to −1 were calculated, in a supercell of 84 atoms whose images lie 12.3 Å apart. There, at one mean-value k-point, away from Γ, VASP relaxed ten defect structures with PBEsol, and then, with r²SCAN+rVV10, the best at each charge that the defect held. A relaxation stops, often at its first step in the second functional, once it is predicted to gain under 4 meV more in the first or 8 meV in the second, and that gain is counted. One that runs out of steps may have up to 50 meV left. The size correction (after Kumagai and Oba) uses a static permittivity of 22 to 31 by axis, from our DFT code's perturbation theory with r²SCAN. That functional gives this crystal a direct gap of only 0.44 eV, so the permittivity is a rough one, from a coarse k-mesh that avoids the points of high symmetry. Of three sites it is on the one that is lowest at a charge of −1, by 0.07 and 0.22 eV in PBEsol. Its other charges were started only there, and on another site its levels may differ.", "Aligned by the mean electrostatic potential, HSE06's valence-band top lies 0.11 eV below r²SCAN+rVV10's, and its conduction-band bottom 0.08 eV above r²SCAN+rVV10's, whose gap is 0.40 eV with the supercell's settings. Unless it is said below, a deep level stays put while those edges move, so its depth changes by that edge's shift.", "The level (0/−1) is shallow: no deeper state of its hole was found by a search that began in PBEsol, and a hydrogen-like model with a calculated band mass of 0.29 free-electron masses binds it by under 0.01 eV.", "At a charge of −1, it has 5 In at 2.65 to 3.17 Å, where Se had 4 In at 2.70 to 3.37 Å.", "These energies put the crystal 9 meV per atom above its competing phases of other formulas, which is within the functional's error, so it is taken as level with them, which narrows the chemical potentials' range or fixes them.", "The remaining notes are on the crystal's structure and ground state.", "In r²SCAN+rVV10, a gap as narrow as this crystal's is often half the real one, or less."]}, "run_times": {"this_property": ["Our DFT code, r²SCAN single point (28 atoms, 12 k-points): 23 s on 4 vCPUs (AMD EPYC).", "Our DFT code, r²SCAN single point (28 atoms, 60 k-points): 19 s on 16 vCPUs (AMD EPYC).", "Our DFT code, r²SCAN single point with band energies, 4 runs (28 atoms, 32 k-points): from 16 s (bands at 7 k-points) to 42 s (bands at 70 k-points) on 16 vCPUs (AMD EPYC), summing to 95 s.", "Our DFT code, r²SCAN single point with band energies (28 atoms, 24 k-points, bands at 4 k-points): 49 s on 4 vCPUs (Intel Xeon Platinum 8488C).", "Our DFT code, HSE06 single point with band energies (28 atoms, 12 k-points, bands at 3 k-points): 3.5 min on 32 vCPUs (Intel Xeon).", "Our DFT code, r²SCAN DFPT permittivity and Born charges with their ground state (28 atoms, 12 k-points): 12 min on 16 vCPUs (AMD EPYC).", "Our DFT code, r²SCAN DFPT Γ-point phonons with their ground state (28 atoms, 12 k-points): 4.1 min on one H100 GPU.", "pydefect, finite-size charge corrections, 9 runs: 3 to 4 s each on 4 vCPUs (AMD EPYC), summing to 31 s.", "Its runs, timed or not, include those on the perfect crystal, and any on an element, but not those behind its hull of competing phases."]}}